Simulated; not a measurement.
{"formula": "LaSc5Al3", "space_group": "P6_3/mcm", "property": "magnetic ground state among collinear orders", "method": {"name": "r²SCAN", "program": "dft", "known_error": "On metals with no moment on V to Ni or in an f shell in our tests, it told rightly whether a magnet has a net moment or is an antiferromagnet in 4 of 7, gave moments to 7 of 18 that have no magnetic order, and made weak magnets' moments several times too large. Its competing phases and elements may have used any of our builds. Put on one zero, their energies agreed within 0.13 meV per atom in nine of ten, but about one magnetic run in fifty ended in another state."}, "notes": ["This is the lowest state found from seven collinear starts."], "structure": {"cell": {"a": 8.671, "c": 6.268}, "sites": [["La", "2b", 0, 0, 0], ["Sc", "4d", "1/3", "2/3", 0], ["Sc", "6g", 0.3345, 0, 0.25], ["Al", "6g", 0.6545, 0, 0.25]], "relaxed_in": "r²SCAN", "starting_structure": "a calculated one from the Alexandria database"}, "values": {"magnetic_order": "none", "kind_of_order_is_decided_in_this_method": true, "net_moment_μB_per_formula_unit": 0.0}, "ground_state": {"method": "r²SCAN", "program": "dft", "energy_above_hull_meV_per_atom": 63}}